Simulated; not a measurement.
{"formula": "Cu2HgSiSe3S", "space_group": "Cm", "property": "Raman spectrum", "method": {"name": "harmonic modes at Γ, from force constants, Born charges and Raman tensors by perturbation theory in r²SCAN, with Placzek's formula for a powder's areas at 532 nm and 300 K, off resonance", "program": "The DFT code, with our own scripts for the modes, their symmetries and their areas", "known_error": "In our tests on 40 insulators, half of 110 measured Raman lines were met within 1.4%, and nine in ten within 7%."}, "notes": ["Strongest means of largest area. Widths aren't calculated, and a narrow line may stand taller.", "Only a few kinds of bond are examined in naming a mode's motion, so it may also stretch others.", "The values leave out spin–orbit coupling.", "The remaining notes are on the crystal's structure and ground state.", "r²SCAN puts Cu's and Ag's filled d levels too high, so such a compound's gap is typically 0.6 to 1.1 eV too narrow, and can close."], "caution": "Some of these results are doubtful; see the notes after them.", "structure": {"cell": {"a": 8.026, "b": 8.051, "c": 6.669, "beta": 126.51}, "sites": [["Cu", "4b", 0, 0.2351, 0], ["Hg", "2a", 0.501, 0, 0.4883], ["Si", "2a", 1.0006, 0, 0.4774], ["Se", "2a", 0.6435, 0, 0.2122], ["Se", "4b", 0.1289, 0.2204, 0.7511], ["S", "2a", 0.0912, 0, 0.2314]], "relaxed_in": "r²SCAN", "starting_structure": "a calculated one from the Open Quantum Materials Database"}, "values": {"lines_allowed_by_symmetry": 21, "strongest_line_cm-1": null, "strongest_line_percent_of_area": null, "strongest_line_efficiency_1e-9_per_cm_per_sr": null, "total_efficiency_1e-9_per_cm_per_sr": null, "lines": [{"frequency_cm-1": 34, "symmetry": "A′", "area_percent_of_strongest": null, "kinetic_energy_and_motion": "Hg 53%, Se 23%, Cu 23%"}, {"frequency_cm-1": 40, "symmetry": "A″", "area_percent_of_strongest": null, "kinetic_energy_and_motion": "Hg 42%, Cu 32%, Se 22%"}, {"frequency_cm-1": 51, "symmetry": "A′", "area_percent_of_strongest": null, "kinetic_energy_and_motion": "Hg 59%, Se 20%"}, {"frequency_cm-1": 68, "symmetry": "A″", "area_percent_of_strongest": null, "kinetic_energy_and_motion": "Cu 82%"}, {"frequency_cm-1": 102, "symmetry": "A″", "area_percent_of_strongest": null, "kinetic_energy_and_motion": "Cu 66%, Se 28%"}, {"frequency_cm-1": 104, "symmetry": "A′", "area_percent_of_strongest": null, "kinetic_energy_and_motion": "Cu 66%, Se 17%"}, {"frequency_cm-1": 130, "symmetry": "A′", "area_percent_of_strongest": null, "kinetic_energy_and_motion": "Cu 57%, Se 27%"}, {"frequency_cm-1": 135, "symmetry": "A″", "area_percent_of_strongest": null, "kinetic_energy_and_motion": "Se 42%, Cu 35%, Hg 19%"}, {"frequency_cm-1": 140, "symmetry": "A′", "area_percent_of_strongest": null, "kinetic_energy_and_motion": "Cu 45%, Se 41%"}, {"frequency_cm-1": 174, "symmetry": "A″", "area_percent_of_strongest": null, "kinetic_energy_and_motion": "Se 80%, Cu 15%"}, {"frequency_cm-1": 177, "symmetry": "A′", "area_percent_of_strongest": null, "kinetic_energy_and_motion": "Se 80%, Cu 17%"}, {"frequency_cm-1": 180, "symmetry": "A″", "area_percent_of_strongest": null, "kinetic_energy_and_motion": "Se 79%, Cu 16%"}, {"frequency_cm-1": 184, "symmetry": "A′", "area_percent_of_strongest": null, "kinetic_energy_and_motion": "Se 75%, Cu 19%"}, {"frequency_cm-1": 189, "symmetry": "A″", "area_percent_of_strongest": null, "kinetic_energy_and_motion": "Se 77%, Cu 21%"}, {"frequency_cm-1": 196, "symmetry": "A′", "area_percent_of_strongest": null, "kinetic_energy_and_motion": "Se 76%"}, {"frequency_cm-1": 245, "symmetry": "A′", "area_percent_of_strongest": null, "kinetic_energy_and_motion": "S 77%, Se 16%"}, {"frequency_cm-1": 262, "symmetry": "A′", "area_percent_of_strongest": null, "kinetic_energy_and_motion": "S 48%, Se 31%, Si 16%"}, {"frequency_cm-1": 283, "symmetry": "A″", "area_percent_of_strongest": null, "kinetic_energy_and_motion": "S 84%; stretches Cu–S"}, {"frequency_cm-1": 374, "symmetry": "A″", "area_percent_of_strongest": null, "kinetic_energy_and_motion": "Si 83%, Se 16%"}, {"frequency_cm-1": 394, "symmetry": "A′", "area_percent_of_strongest": null, "kinetic_energy_and_motion": "Si 82%"}, {"frequency_cm-1": 464, "symmetry": "A′", "area_percent_of_strongest": null, "kinetic_energy_and_motion": "Si 62%, S 36%; stretches Si–S"}], "optical_modes_by_where_symmetry_allows_them": {"Raman and infrared": "12A′ + 9A″"}, "mean_electronic_permittivity": 10.46}, "ground_state": {"method": "r²SCAN", "program": "dft", "energy_above_hull_meV_per_atom": 11, "magnetic_order": "none"}, "notes_on_the_results": {"notes": ["In r²SCAN the least direct gap is only 0.37 eV, under our limit of 0.7 eV, below which a response of third order depends strongly on the gap, and may not be converged. So the lines' areas are unsettled, and nothing that rests on them counts as a value.", "Its lines under 50 cm⁻¹ aren't counted among the strongest, in the shares or in the efficiencies. They lie close to the laser's own line, and their areas go nearly as the inverse square of an unsure frequency. As calculated, and in percent of the strongest line above 50 cm⁻¹, those areas are 41 at 34 and 3 at 40 cm⁻¹.", "By the unsettled areas, the line of largest area above 50 cm⁻¹, at 177 cm⁻¹ and of symmetry A′, has an efficiency of 13246 × 10⁻⁹ per cm and steradian, and 22% of the area of all the transverse lines above 50 cm⁻¹. Together, they have 60119 × 10⁻⁹ per cm and steradian.", "The line at 51 cm⁻¹ is 66% as strong as the strongest, so the calculation's error could make them change places.", "In the vibration at 177 cm⁻¹, with the largest move of an atom taken as 0.1 Å, the first-order changes of length include +0.05 Å for Cu–S (2.27 Å long), −0.09 to 0.00 Å for Cu–Se (2.42 to 2.44 Å long) and +0.07 to +0.09 Å for Hg–Se (2.66 to 2.68 Å long, and changing most at 2.68).", "For the three strongest lines above 50 cm⁻¹ by the unsettled areas, the sites with at least 15% of the kinetic energy are: Se2 (43%), Se1 (37%) and Cu (17%) in the A′ line at 177 cm⁻¹; Hg (59%) in the A′ line at 51 cm⁻¹; S (48%), Se2 (24%) and Si (16%) in the A′ line at 262 cm⁻¹. An element's sites are numbered in the structure's order.", "With a least direct gap of only 0.37 eV in r²SCAN, the Raman strengths are rough, and in our test a gap of 1.2 eV gave ZnO the wrong strongest line. They grow fast as a gap narrows, so any error in the gap shows in them, and a laser of 2.33 eV that is near the real gap, or above it, gives other strengths, by resonance.", "Polar modes are given at their transverse frequencies, with only the Raman area that is scattered within about 15 cm⁻¹ of those. Their longitudinal and oblique waves scatter at other frequencies, up to 481 cm⁻¹, and are left out of the lines, the total and the shares.", "A separate calculation of its harmonic spectrum, by frozen waves, found no imaginary mode at its own wavevectors."]}, "run_times": {"this_property": ["r²SCAN DFPT Γ-point phonons, permittivity and Born charges with their ground state (8 atoms, 245 k-points, further k-points of its own for the field's response): 2.6 min on 16 vCPUs (AMD EPYC).", "r²SCAN DFPT Raman tensors and χ⁽²⁾ with their ground state (8 atoms, 4×4×4 k-mesh, 448-point k-mesh for the density and further k-points of its own for the field's response): 39 min on 16 vCPUs (AMD EPYC).", "Together these used 11 vCPU-hours."]}}